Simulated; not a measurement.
{"formula": "Y6Pd2S", "space_group": "P2_1/c", "property": "plasma frequency and Fermi velocity", "method": {"name": "r²SCAN", "program": "The DFT code and BoltzTraP2 26.3.1", "known_error": "In our tests on 28 metals, its plasma frequencies missed the measured ones by 13% in the median and were mostly too high, most of all in the magnets Fe and FeSn, at 1.7 and 2.6 times the measured."}, "notes": ["BoltzTraP2 interpolated the bands from 6786 irreducible k-points. The sums over the Fermi surface are at 300 K, without spin–orbit coupling. The plasma frequency is Drude's, unscreened. All electrons are taken to have one mean free path λ, which isn't calculated. Correlations that make electrons heavier are left out.", "These are the figures of the magnetic order that is given, and can change much with that order."], "caution": "The crystal's structure or ground state is in some doubt; see the notes after the results.", "structure": {"cell": {"a": 6.552, "b": 7.236, "c": 11.783, "beta": 121.25}, "sites": [["Y", "4e", 0.1049, 0.0418, 0.2544], ["Y", "4e", 0.2423, 0.6702, 0.0686], ["Y", "4e", 0.4047, 0.1869, 0.0689], ["Pd", "4e", 0.3187, 0.1128, 0.7618], ["S", "2a", 0, 0, 0]], "relaxed_in": "r²SCAN", "starting_structure": "a calculated one from the Alexandria database"}, "values": {"plasma_frequency_eV": 1.56, "rms_fermi_velocity_1e5_m_per_s": 1.68, "resistivity_times_mean_free_path_1e-16_ohm_m2": 36.7, "lowest_plasma_frequency_eV": 1.45, "highest_plasma_frequency_eV": 1.63, "resistivity_times_mean_free_path_along_best_axis_1e-16_ohm_m2": 34.4, "resistivity_times_mean_free_path_along_worst_axis_1e-16_ohm_m2": 40.9, "spin_polarisation_of_current_percent": -12}, "ground_state": {"method": "r²SCAN", "program": "dft", "energy_above_hull_meV_per_atom": 27, "magnetic_order": "ferromagnetic", "kind_of_order_is_decided_in_this_method": false}, "notes_on_the_results": {"notes": ["The plasma frequency is 1.63 eV at 15° from [10−1], 1.60 along b and 1.45 at 21° from [101], with a root mean square of 1.56.", "The resistivity times λ is 34.4 × 10⁻¹⁶ Ω m² along b, 35.3 at 14° from [10−1] and 40.9 at 22° from [101], with a harmonic mean of 36.7.", "The mean plasma frequency is 1.04 eV for the majority spin and 1.17 eV for the minority spin, which add in squares. In these sums the two spins have 0.47 and 0.40 states per eV and atom, with root-mean-square velocities of 1.52 and 1.86 × 10⁵ m/s. With one relaxation time, the current's spin polarisation is 12%, in favour of the minority spin.", "The remaining notes are on the crystal's structure and ground state.", "The magnetic order is undecided, since a rougher run with opposed spins, which are slight within the atomic spheres, ended near or below parallel spins and wasn't followed up. DFT often gives a metal weak moments that the real one lacks, so this one's may not be real."]}, "run_times": {"this_property": ["r²SCAN single point with band energies, 31 runs (18 atoms, 200 k-points, spin-polarised): from 75 s (bands at 53 k-points) to 5.3 min (bands at 320 k-points) on 16 vCPUs, summing to 94 min.", "BoltzTraP2, band interpolation and Boltzmann transport, 5 runs (18 atoms, 22 bands): from 3 s (53 irreducible k-points) to 35 s (2,413 irreducible k-points) on 4 vCPUs (Intel Xeon), summing to 52 s.", "BoltzTraP2, band interpolation and Boltzmann transport (18 atoms, 22 bands, 6,786 irreducible k-points): 2.1 min on 32 vCPUs (Intel Xeon).", "Together these used 26 vCPU-hours."]}}